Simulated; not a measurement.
{"formula": "KSmS2", "space_group": "R-3m", "property": "surface energy and band edges", "of": {"face": "(1 0 -1 4)", "termination": "S, with KSm at 0.17 Å beneath it as cut"}, "method": {"name": "r²SCAN+rVV10 on a slab, with HSE06 for the band edges that are marked so", "program": "our DFT code", "known_error": "In our tests on ten faces, ionisation energies were on average 0.4 eV off in HSE06 and 0.8 in r²SCAN, and up to 1.1 and 1.7 too low (MgO), and seven faces' affinities 0.3 and 0.4 eV off on average, and up to 0.9 and 1.2; the surface energy is untested."}, "notes": ["The band edges are the crystal's own, and leave out the face's states in the gap.", "The cut breaks 5.6 K–S (3.18 Å) and 5.6 Sm–S (2.82 Å) bonds per nm², for the two new faces together.", "The band edges leave out the 4f levels of Sm, which may really lie in the gap and set the ionisation energy or the affinity.", "The slab is bare and stoichiometric. A learned potential (PET-OMat) chose its cut and starting positions, from which r²SCAN+rVV10 relaxed it, with its middle held. A reconstruction may have been missed.", "The remaining notes are on the crystal's structure and ground state.", "Sm is calculated as trivalent, with its 4f electrons held in the core, so their moment and levels are left out. Its PAW file is pslibrary's, regenerated with an added f projector that was set by agreement with VASP.", "Sm's empty 4f level may really lie below the conduction band, and narrow the gap.", "The gap in r²SCAN+rVV10 is usually too narrow, unless a real 4f level lies inside it."], "structure": {"cell": {"a": 4.11, "c": 21.831}, "sites": [["K", "3a", 0, 0, 0], ["Sm", "3b", 0, 0, 0.5], ["S", "6c", 0, 0, 0.2362]], "relaxed_in": "r²SCAN+rVV10", "starting_structure": "a measured one from the Crystallography Open Database", "slab": {"atoms": 28, "thickness_A": 20.9, "surface_cell": {"a": 4.11, "b": 8.69, "gamma": 90.0}}}, "values": {"surface_energy_J_per_m2": 0.55, "ionisation_energy_eV": 5.13, "electron_affinity_eV": 2.59, "ionisation_energy_hse06_eV": 5.45, "electron_affinity_hse06_eV": 2.31, "gap_at_face_eV": 2.42, "filled_surface_states_above_valence_top_eV": 0.13, "tensile_surface_stress_averaged_over_directions_N_per_m": 0.5, "outer_atoms_move_out_from_slab_middle_A": {"S": -0.01}}, "ground_state": {"method": "r²SCAN+rVV10", "program": "our DFT code", "energy_above_hull_meV_per_atom": 0, "magnetic_order_without_4f_moments": "none"}, "run_times": {"this_property": ["The learned potential PET-OMat, first guess at the structure, which DFT may not use (4 atoms): 10 s on 4 vCPUs (AMD EPYC).", "The learned potential PET-OMat, screening and relaxations of candidate slabs, 3 runs (at most 128 atoms): from 22 s (1 face) to 2.2 min (13 faces) on 16 vCPUs (AMD EPYC), summing to 3.1 min.", "Our DFT code, r²SCAN+rVV10 relaxation in a fixed cell, 2 runs (cell with vacuum): 24 s (20 atoms, 8 k-points, 5 steps) and 35 s (16 atoms, 12 k-points, 4 steps) on 4 vCPUs (Intel Xeon).", "Our DFT code, r²SCAN+rVV10 single point, 4 runs: from 5 s (4 atoms, 135 k-points) to 21 s (20 atoms, 15 k-points, cell with vacuum) on 4 vCPUs (Intel Xeon 6975P-C), summing to 55 s.", "Our DFT code, r²SCAN+rVV10 relaxation in a fixed cell, 4 runs (cell with vacuum): from 6 s (24 atoms, 12 k-points, 2 steps) to 32 s (48 atoms, 6 k-points, 6 steps) on 16 vCPUs (AMD EPYC), summing to 76 s.", "Our DFT code, r²SCAN+rVV10 single point, 5 runs (cell with vacuum): from 8 s (28 atoms, 15 k-points) to 18 s (48 atoms, 9 k-points) on 16 vCPUs, summing to 61 s.", "Our DFT code, r²SCAN+rVV10 single point, 3 runs: from 13 s (8 atoms, 63 k-points) to 26 s (20 atoms, 6 k-points, cell with vacuum) on 4 vCPUs (Intel Xeon), summing to 60 s.", "Our DFT code, r²SCAN+rVV10 single point with band energies, 3 runs (cell with vacuum): from 17 s (28 atoms, 15 k-points, bands at 26 k-points) to 48 s (48 atoms, 9 k-points, bands at 20 k-points) on 16 vCPUs, summing to 91 s.", "Our DFT code, r²SCAN+rVV10 single point with band energies, 2 runs (4 atoms, bands at 1 k-point): 7 s (64 k-points) and 8 s (108 k-points) on 4 vCPUs (Intel Xeon).", "Our DFT code, HSE06 single point, 4 runs: from 8 s (4 atoms, 108 k-points) to 8.7 min (32 atoms, 4 k-points, cell with vacuum) on 16 vCPUs (AMD EPYC), summing to 12 min.", "Together these used 5.2 vCPU-hours.", "These runs were for 3 cuts of its faces together."]}}